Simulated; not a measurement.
{"formula": "CuZnAuO4", "space_group": "Imma", "property": "relaxed structure and formation energy", "method": {"name": "r²SCAN", "program": "our DFT code", "known_error": "On oxides and halides in our tests, it missed measured formation enthalpies by 0.07 eV per atom and volumes by 1% on average. Its competing phases and elements may have used any of our builds. Put on one zero, their energies agreed within 0.13 meV per atom in nine of ten, but about one magnetic run in fifty ended in another state."}, "notes": ["A learned potential took the relaxation's first steps, and DFT finished it. No distortion of lower symmetry was looked for, except any that an order of spins or orbitals brings, so the crystal may be unstable against one.", "The values with spin–orbit coupling rest on a further run, with no atom moved. All the others leave it out. In our tests on six compounds, our DFT code and VASP differed by 0.01 eV per atom on average in the coupling's effect on the formation energy.", "The hull is built from a list of measured and predicted phases of these elements, in the same method. Most of those were relaxed by a learned potential and then loosely by DFT, which in a few left the potential's cell as it was.", "In our tests the cohesive energies of 22 transition metals missed by 0.4 eV per atom on average, and a compound carries its elements' errors in proportion.", "A label such as O1 counts that element's sites, in the structure's order.", "The formation energy is relative to fcc Cu, hcp Zn, fcc Au and O₂ molecules.", "Our list of phases has no other structure of this formula, so none was compared.", "r²SCAN binds monovalent Cu in oxides too weakly against divalent Cu and the metal, by about 0.1 eV for each Cu atom in our test against measurement. So it makes Cu₂O unstable against CuO and Cu, though the real one is stable.", "r²SCAN puts Cu's and Ag's filled d levels too high, so such a compound's gap is typically 0.8 to 1.5 eV too narrow, and can close."], "caution": "Some of these results are doubtful; see the notes after them.", "structure": {"cell": {"a": 5.442, "b": 5.789, "c": 11.471}, "sites": [["Cu", "4c", 0.25, 0.25, 0.25], ["Zn", "4e", 0, 0.25, 0.6464], ["Au", "4a", 0, 0, 0], ["O", "8h", 0, 0.0388, 0.264], ["O", "8i", 0.2422, 0.25, 0.9707]], "relaxed_in": "r²SCAN", "before_relaxation": {"source": "a calculated one from the Alexandria database", "space_group": "Imma", "cell": {"a": 5.517, "b": 5.835, "c": 11.974}, "sites": [["Cu", "4c", 0.25, 0.25, 0.25], ["Zn", "4e", 0, 0.25, 0.6478], ["Au", "4a", 0, 0, 0], ["O", "8h", 0, 0.0365, 0.2615], ["O", "8i", 0.2428, 0.25, 0.968]]}}, "values": {"formation_energy_eV_per_atom": -0.672, "energy_above_hull_meV_per_atom": 98, "cohesive_energy_eV_per_atom": 3.55, "band_gap_eV": 0.27, "gap_is_direct": false, "least_direct_gap_eV": 0.71, "density_g_per_cm3": 7.17, "volume_Å3_per_atom": 12.91, "magnetic_order": "none", "formation_energy_with_spin_orbit_eV_per_atom": -0.686, "band_gap_with_spin_orbit_eV": 0.21, "least_direct_gap_with_spin_orbit_eV": 0.67, "dimensions_of_bonding": 3, "is_polar": false, "nearest_neighbours_Å": {"Cu–O": 1.84, "Zn–O": 1.94, "Au–O": 1.99}, "neighbours": {"Cu": "4 O at 1.84 Å [CuO₄ square, angles 83 to 97°]", "Zn": "4 O (2 at 1.94 and 2 at 1.96 Å) [ZnO₄ tetrahedron, angles 92 to 117°]", "Au": "4 O at 1.99 Å [AuO₄ square, angles 83 to 97°]", "O1": "2 Cu at 1.84 Å and 1 Zn at 1.96 Å", "O2": "1 Zn at 1.94 Å and 2 Au at 1.99 Å"}, "shortest_distances_of_other_pairs_Å": {"Cu–Cu": 2.72, "Au–Au": 2.89, "Cu–Zn": 3.41, "Cu–Au": 3.49, "Zn–Au": 3.51, "Zn–Zn": 3.61}, "lowest_mixture_of_other_formulas": [{"formula": "ZnAu2O4", "space_group": "C2/m", "share_of_atoms": 0.5, "formation_energy_eV_per_atom": -0.609, "structure_is_from": "our own calculations"}, {"formula": "Cu2ZnO4", "space_group": "Fd-3m", "share_of_atoms": 0.5, "formation_energy_eV_per_atom": -0.931, "structure_is_from": "the Materials Project"}], "energy_above_that_mixture_meV_per_atom": 98}, "notes_on_the_results": {"notes": ["With a gap as narrow as this crystal's, r²SCAN can put the wrong valley lowest, as it does in Ge.", "Through its 4 O, Cu shares edges with 2 Cu, and corners with 4 Zn. Through its 4 O, Zn shares corners with 4 Cu and 4 Au. Through its 4 O, Au shares edges with 2 Au, and corners with 4 Zn.", "No lower state came from starting with parallel or opposed spins.", "The band gap is indirect, from the zone-boundary point k = (0.5, 0, 0.5) to a point near k = (0.39, 0.5, 0.5). The least direct gap lies at a point near k = (0.37, 0.36, 0.6). Here k is in the reciprocal axes of the conventional cell."]}, "run_times": {"relaxation_and_ground_state": ["The learned potential PET-MAD, first guess at the structure, which DFT may not use (14 atoms): 15 s on 4 vCPUs (AMD EPYC).", "Our DFT code, r²SCAN single point, 7 runs (14 atoms): from 6 s (75 k-points, light settings) to 16 s (256 k-points) on 4 vCPUs (AMD EPYC), summing to 88 s.", "Our DFT code, r²SCAN relaxation (14 atoms, 120 k-points, 7 steps): 10 s on 16 vCPUs (AMD EPYC).", "Our DFT code, r²SCAN single point with band energies (14 atoms, 128 k-points, bands at 116 k-points): 11 s on 16 vCPUs (AMD EPYC).", "Our DFT code, r²SCAN single point with band energies, 2 runs (14 atoms, 128 k-points): 14 s (bands at 28 k-points) and 17 s (bands at 15 k-points) on 4 vCPUs (AMD EPYC).", "Our DFT code, r²SCAN+SOC single point with band energies (14 atoms, 75 k-points, bands at 13 k-points): 13 s on 16 vCPUs (AMD EPYC).", "Together these used 18 vCPU-minutes."]}}